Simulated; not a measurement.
{"formula": "ScAg2Zn", "space_group": "I-4m2", "property": "electric field gradients and quadrupole couplings", "method": {"name": "r²SCAN", "program": "dft", "known_error": "In our tests on 74 crystals, 83 quadrupole couplings of various elements lay typically 10% from the measured ones, and within 25% four times in five, though small ones can be far off."}, "notes": ["The gradients are for atoms at rest. Vzz is the tensor's principal value of largest size. A coupling is the size of eQVzz/h, for the isotope's tabulated quadrupole moment Q (Stone, IAEA, INDC(NDS)-0833, 2021). A site's number counts its element's sites in the structure's order."], "caution": "Some of these results are doubtful; see the notes after them.", "values": {"sites": {"Sc": {"Vzz_1e21_V_per_m2": 2.26, "asymmetry": 0.0, "Vzz_axis": "along c", "isotope": "45Sc", "quadrupole_coupling_size_MHz": 12.0, "highest_NQR_line_MHz": 2.58}, "Ag1": {"Vzz_1e21_V_per_m2": null}, "Ag2": {"Vzz_1e21_V_per_m2": -1.88, "asymmetry": 0.0}, "Zn": {"Vzz_1e21_V_per_m2": -1.85, "asymmetry": 0.0, "isotope": "67Zn", "quadrupole_coupling_size_MHz": 5.46, "highest_NQR_line_MHz": 1.64}}}, "structure": {"cell": {"a": 4.309, "c": 7.528}, "sites": [["Sc", "2a", 0, 0, 0], ["Ag", "2b", 0, 0, 0.5], ["Ag", "2c", 0, 0.5, 0.25], ["Zn", "2d", 0, 0.5, 0.75]], "relaxed_in": "r²SCAN", "starting_structure": "a calculated one from the Alexandria database"}, "ground_state": {"method": "r²SCAN", "program": "dft", "energy_above_hull_meV_per_atom": 81, "magnetic_order": "none"}, "notes_on_the_results": {"notes": ["In 10²¹ V/m², Vzz comes out as +0.17 (asymmetry 0.00) at Ag1. That isn't given as a value, since it changes much with the k-points.", "At Ag2 and Zn, a coarser mesh of k-points may change the gradient by up to a quarter, or by 0.04 × 10²¹ V/m² where it is small.", "The remaining notes are on the crystal's structure and ground state.", "Another structure of this formula, one built by analogy with a form of ScMgAg₂, in space group Fm-3m, lies 17 meV per atom below the crystal."]}, "run_times": {"this_property": ["r²SCAN single point with electric field gradients (4 atoms, 16,000 k-points): 30 s on 16 vCPUs (Intel Xeon).", "r²SCAN single point with electric field gradients (4 atoms, 5,488 k-points): 34 s on 4 vCPUs (Intel Xeon).", "Together these used 10 vCPU-minutes."]}}